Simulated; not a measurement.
{"series": "B (between the sites) paired with another guest in Mo", "what_changes": "the other guest", "about": "These values are gathered from the members' own records, and the series may have further members that aren't given here. A pair of members is compared in the methods that have both. The methods disagree on it if two put it in opposite orders, each by more than any stated margin, and it's otherwise too close to tell if one is within that margin. Signs are counted likewise. A percentage is null where the mean size is within the margin. Agreement between methods doesn't show that they're right.", "quantities": [{"quantity": "the greatest binding energy among the forms calculated, positive where the two attract, in eV", "methods_and_checks": ["Plane-wave PAW DFT in VASP 6.6.1, at 0 K and with no zero-point energy, in one periodic supercell of the ideal crystal. The learned potential PET-MAD proposed starts, and r²SCAN relaxed them. PBEsol and RPBE are single points on those structures, scaled to each one's own volume, and might themselves prefer others. All three share r²SCAN's corrections for a denser k-mesh and for elastic images. Against five measured pairs of substitutional metals in Cu and Ag, r²SCAN's mean error is 0.03 eV (29%), and it missed our mark on their differences, so close members may be out of order. It binds six measured pairs with interstitial guests in Nb and Ta 8 to 80% too weakly, which met our mark for two interstitials, and missed it for an interstitial with a substitutional guest. Compounds haven't been checked. In three tests in Al and Cu, a larger cell moved r²SCAN's values by 0.001 to 0.08 eV (2 to 60%)."], "members": [{"member": "Al (in place of Mo)", "note": "r²SCAN's are 4.77 Å apart. Its own record lists doubts.", "r²SCAN": 0.364, "PBEsol": 0.342, "RPBE": 0.324}, {"member": "C (between the sites)", "note": "r²SCAN's are 2.87 Å apart. Its own record lists doubts.", "r²SCAN": 0.405, "PBEsol": 0.417, "RPBE": 0.37}, {"member": "Cu (in place of Mo)", "note": "r²SCAN's are 1.87 Å apart. Its own record lists doubts.", "r²SCAN": 1.052, "PBEsol": 1.049, "RPBE": 0.858}, {"member": "F (off-centre in a vacancy of Mo)", "note": "r²SCAN's are 2.26 Å apart. Its own record lists doubts.", "r²SCAN": 1.971, "PBEsol": 2.013, "RPBE": 1.709}, {"member": "H (between the sites)", "note": "r²SCAN's are 3.60 Å apart.", "r²SCAN": 0.082, "PBEsol": 0.086, "RPBE": 0.082}, {"member": "N (between the sites)", "note": "r²SCAN's are 3.66 Å apart. Its own record lists doubts.", "r²SCAN": 0.429, "PBEsol": 0.418, "RPBE": 0.392}, {"member": "O (between the sites)", "note": "r²SCAN's are 2.92 Å apart. Its own record lists doubts.", "r²SCAN": 0.509, "PBEsol": 0.513, "RPBE": 0.477}, {"member": "Ti (in place of Mo)", "note": "r²SCAN's are 4.81 Å apart. Its own record lists doubts.", "r²SCAN": 0.098, "PBEsol": 0.084, "RPBE": 0.078}], "agreement": {"margin": 0.02, "all methods": {"on_each_member's_sign": {"agree": 8, "disagree": 0}, "on_each_pair's_order": {"agree": 26, "disagree": 0, "too_close_to_tell": 2}}, "PBEsol against r²SCAN": {"on_each_member's_sign": {"agree": 8, "disagree": 0}, "on_each_pair's_order": {"agree": 26, "disagree": 0, "too_close_to_tell": 2}, "mean_difference": 0.0015, "mean_absolute_difference_as_percent_of_the_mean_size": 2.3, "mean_absolute_difference_in_changes_between_members_as_percent_of_their_mean_size": 3.4}, "RPBE against r²SCAN": {"on_each_member's_sign": {"agree": 8, "disagree": 0}, "on_each_pair's_order": {"agree": 27, "disagree": 0, "too_close_to_tell": 1}, "mean_difference": -0.0775, "mean_absolute_difference_as_percent_of_the_mean_size": 12.6, "mean_absolute_difference_in_changes_between_members_as_percent_of_their_mean_size": 14.8}}}, {"quantity": "the binding energy of the closest form calculated (r²SCAN's lowest of any within 0.15 Å of the least distance), positive where the two attract, in eV", "methods_and_checks": ["Plane-wave PAW DFT in VASP 6.6.1, at 0 K and with no zero-point energy, in one periodic supercell of the ideal crystal. The learned potential PET-MAD proposed starts, and r²SCAN relaxed them. PBEsol and RPBE are single points on those structures, scaled to each one's own volume, and might themselves prefer others. All three share r²SCAN's corrections for a denser k-mesh and for elastic images. Against five measured pairs of substitutional metals in Cu and Ag, r²SCAN's mean error is 0.03 eV (29%), and it missed our mark on their differences, so close members may be out of order. It binds six measured pairs with interstitial guests in Nb and Ta 8 to 80% too weakly, which met our mark for two interstitials, and missed it for an interstitial with a substitutional guest. Compounds haven't been checked. In three tests in Al and Cu, a larger cell moved r²SCAN's values by 0.001 to 0.08 eV (2 to 60%)."], "members": [{"member": "Al (in place of Mo)", "note": "r²SCAN's are 1.96 Å apart. Its own record lists doubts.", "r²SCAN": 0.354, "PBEsol": 0.329, "RPBE": 0.275}, {"member": "C (between the sites)", "note": "r²SCAN's are 1.64 Å apart. Its own record lists doubts.", "r²SCAN": -0.124, "PBEsol": 0.0, "RPBE": -0.129}, {"member": "Cu (in place of Mo)", "note": "r²SCAN's are 1.87 Å apart. Its own record lists doubts.", "r²SCAN": 1.052, "PBEsol": 1.049, "RPBE": 0.858}, {"member": "F (off-centre in a vacancy of Mo)", "note": "r²SCAN's are 1.47 Å apart. Its own record lists doubts.", "r²SCAN": 1.747, "PBEsol": 1.973, "RPBE": 1.622}, {"member": "H (between the sites)", "note": "r²SCAN's are 1.91 Å apart.", "r²SCAN": -0.164, "PBEsol": -0.115, "RPBE": -0.145}, {"member": "N (between the sites)", "note": "r²SCAN's are 1.56 Å apart. Its own record lists doubts.", "r²SCAN": -0.714, "PBEsol": -0.601, "RPBE": -0.688}, {"member": "O (between the sites)", "note": "r²SCAN's are 2.92 Å apart. Its own record lists doubts.", "r²SCAN": 0.509, "PBEsol": 0.513, "RPBE": 0.477}, {"member": "Ti (in place of Mo)", "note": "r²SCAN's are 1.98 Å apart. Its own record lists doubts.", "r²SCAN": 0.08, "PBEsol": 0.079, "RPBE": 0.025}], "agreement": {"margin": 0.02, "all methods": {"on_each_member's_sign": {"agree": 7, "disagree": 0, "too_close_to_tell": 1}, "on_each_pair's_order": {"agree": 27, "disagree": 0, "too_close_to_tell": 1}}, "PBEsol against r²SCAN": {"on_each_member's_sign": {"agree": 7, "disagree": 0, "too_close_to_tell": 1}, "on_each_pair's_order": {"agree": 28, "disagree": 0}, "mean_difference": 0.0609, "mean_absolute_difference_as_percent_of_the_mean_size": 11.5, "mean_absolute_difference_in_changes_between_members_as_percent_of_their_mean_size": 10.9}, "RPBE against r²SCAN": {"on_each_member's_sign": {"agree": 8, "disagree": 0}, "on_each_pair's_order": {"agree": 27, "disagree": 0, "too_close_to_tell": 1}, "mean_difference": -0.0556, "mean_absolute_difference_as_percent_of_the_mean_size": 11.3, "mean_absolute_difference_in_changes_between_members_as_percent_of_their_mean_size": 9.8}}}]}